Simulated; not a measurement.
{"formula": "SrAu4Cd2", "space_group": "I4/mmm", "property": "Seebeck coefficient against doping and temperature", "of": {"carriers": "holes"}, "method": {"name": "Boltzmann equation at a constant relaxation time, on HSE06's bands with spin–orbit coupling, as our own script fitted them to its levels and r²SCAN's", "program": "The DFT code and BoltzTraP2 26.3.1", "known_error": "In our tests on five undoped semimetals at 300 K, it had the wrong sign in two, and missed the measured coefficients by 8 to 79 μV/K, while it gave another, Fe₂VAl, a false gap of about 1 eV. In later tests with the DFT code on ScAs and WSi₂, whose bands overlap by over 1 eV, it had the right signs, and missed their small coefficients by up to 7 μV/K. Our only test on a doped crystal whose bands overlap by over 0.1 eV in r²SCAN was Cu₃SbSe₄, which is really a semiconductor, and there it missed measured coefficients by up to 370 μV/K."}, "notes": ["Each mass is that of one parabolic band with as many holes and the same conductivity or Seebeck coefficient. Those are of the holes alone, and count the undoped crystal's own among them.", "The values without an axis are for grains of all orientations side by side.", "While one sign of carrier conducts, the coefficient depends on how the relaxation time changes with energy, and not on its length. The second set of values has scattering in proportion to the density of states, which in doped crystals missed measurements by more, nearly always falling short, and sometimes had the wrong sign. Among undoped semimetals it had the measured sign in CoSi, NbP, NbAs, TaAs and ScAs, but on r²SCAN's bands not in Fe₂VAl.", "Doping only moves the Fermi level in the static crystal's bands, which is crude at 10²¹ per cm³. Phonon drag and polarons are left out, and whether the crystal can be so doped or so heated isn't calculated."], "caution": "Some of these results are doubtful; see the notes after them.", "structure": {"cell": {"a": 7.252, "c": 5.608}, "sites": [["Sr", "2a", 0, 0, 0], ["Au", "8h", 0.3058, 0.3058, 0], ["Cd", "4d", 0, 0.5, 0.25]], "relaxed_in": "r²SCAN", "starting_structure": "a calculated one from the Materials Cloud three-dimensional crystals database, as copied in the data set Massive Atomic Diversity"}, "values": {"seebeck_coefficient_microvolt_per_K": null}, "ground_state": {"method": "r²SCAN", "program": "dft", "energy_above_hull_meV_per_atom": 0, "magnetic_order": "none"}, "notes_on_the_results": {"notes": ["The fit to HSE06's levels misses by more than our check allows. The interpolation misses further points by about 14 meV and puts a band edge 52 meV beyond every calculated level, which is more than our check allows. So the figures are only a guide, and aren't counted as this crystal's values.", "The bands are r²SCAN's, corrected by a fit to HSE06's own levels at 60 k-points. Near the edges the fit misses a point that is left out of it by about 56 meV, on average.", "The bands have an overlap of 1.84 eV, against an overlap of 1.80 eV in r²SCAN with spin–orbit coupling. A narrow gap or an overlap can change much with the method, and these results with it. HSE06 was made self-consistent on a thin k-mesh, which can widen a narrow gap by about 0.05 eV.", "Within 0.3 eV of their top, the valence bands have maxima at the zone-boundary point k = (0.5, 0.5, 0.5) (2 valleys). Here k is in the reciprocal axes of the conventional cell. Valleys with a barrier of under 15 meV between them count as one.", "BoltzTraP2 interpolated the bands from 724 k-points that symmetry leaves distinct, and misses further points in and around the overlap by about 14 meV.", "If the real crystal has a gap, even HSE06 may leave it too narrow or closed, since the structure was relaxed without one, which can move the bonds that set it.", "The undoped crystal's own electrons and holes change the coefficient by 10 μV/K or more up to 10²¹ per cm³ at 300 K, up to 10²¹ at 600 K and up to 10²¹ at 900 K, and the second set's often at heavier doping and lower temperature too. Those values hang on the overlap, and on giving electrons and holes the same relaxation time.", "The undoped values hang on the overlap, and the coefficient above all on the assumption that electrons and holes have the same relaxation time.", "The highest power factor is sought among the dopings of 10¹⁷ to 10²¹ per cm³ that give the coefficient the carriers' own sign, and leave the Fermi level within 0.5 eV of the overlap. At 900 K it is still rising at one of those limits. At 300, 600 and 900 K its coefficient is under 100 μV/K in size, so the carriers' own conduction of heat would leave a poor thermoelectric."]}, "run_times": {"this_property": ["r²SCAN+SOC single point with band energies, 13 runs (7 atoms, 320 k-points): from 10 s (bands at 4 k-points) to 39 s (bands at 91 k-points) on 16 vCPUs (Intel Xeon), summing to 4.8 min.", "Gaussian-process model of a hybrid's correction to the bands, 5 runs: 1 to 2 s each on 4 vCPUs (Intel Xeon), summing to 6 s.", "HSE06+SOC single point with band energies, 4 runs (7 atoms, 3×3×3 k-mesh, light settings): from 53 s to 68 s (both of those: bands at 12 k-points) on 16 vCPUs (Intel Xeon), summing to 4.2 min.", "BoltzTraP2, band interpolation and Boltzmann transport (7 atoms, 8 bands, 724 irreducible k-points): 16 s on 4 vCPUs (Intel Xeon).", "BoltzTraP2, band interpolation and search for valleys (7 atoms, 8 bands, 724 irreducible k-points): 14 s on 4 vCPUs (Intel Xeon).", "Together these used 2.4 vCPU-hours."]}}